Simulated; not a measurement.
{"formula": "C16H14ClNO3S", "space_group": "P1", "property": "band gap", "method": {"name": "HSE06, without phonons or spin–orbit coupling, but for the values that name the coupling", "program": "dft", "known_error": ""}, "notes": ["Coordinates of k are in the reciprocal axes of the conventional cell."], "structure": {"cell": {"a": 3.968, "b": 7.446, "c": 12.333, "alpha": 97.1, "beta": 92.77, "gamma": 99.51}, "sites": [["C", "1a", 0, 0, 0], ["C", "1a", 0.0004, 0.2861, 0.3963], ["C", "1a", 0.2026, 0.1301, 0.5183], ["C", "1a", 0.1903, 0.2931, 0.5891], ["C", "1a", 0.3136, 0.9825, 0.5606], ["C", "1a", 0.2925, 0.3115, 0.6997], ["C", "1a", 0.4068, 1.0029, 0.6715], ["C", "1a", 0.4012, 0.1646, 0.7417], ["C", "1a", 0.4786, 0.8108, 0.2659], ["C", "1a", 0.6651, 0.5428, 0.1838], ["C", "1a", 0.7179, 0.4328, 0.0876], ["C", "1a", 0.7465, 0.4921, 0.2855], ["C", "1a", 0.844, 0.2688, 0.0943], ["C", "1a", 0.9147, 0.5357, 0.9255], ["C", "1a", 0.8838, 0.3322, 0.2912], ["C", "1a", 0.9272, 0.2186, 0.1958], ["H", "1a", 0.0161, 0.9454, 0.9149], ["H", "1a", 0.0284, 0.4163, 0.8978], ["H", "1a", 0.0339, 0.096, 0.2027], ["H", "1a", 0.1097, 0.6392, 0.9737], ["H", "1a", 0.2542, 0.0235, 0.0429], ["H", "1a", 0.3234, 0.856, 0.5081], ["H", "1a", 0.2865, 0.4377, 0.7528], ["H", "1a", 0.2914, 0.7353, 0.3134], ["H", "1a", 0.3749, 0.9245, 0.238], ["H", "1a", 0.4827, 0.1753, 0.8277], ["H", "1a", 0.7161, 0.8659, 0.3163], ["H", "1a", 0.7041, 0.5764, 0.3599], ["H", "1a", 0.8114, 0.5913, 0.8559], ["H", "1a", 0.8232, 0.9032, 0.0393], ["O", "1a", 0.5382, 0.6967, 0.1695], ["O", "1a", 0.6309, 0.4847, 0.9896], ["O", "1a", 0.8765, 0.1688, 0.997], ["N", "1a", 0.0979, 0.1314, 0.4109], ["S", "1a", 0.0385, 0.4485, 0.5149], ["Cl", "1a", 0.5342, 0.8179, 0.7264]], "relaxed_in": "r²SCAN+rVV10", "starting_structure": "a measured one from the Crystallography Open Database"}, "values": {"band_gap_eV": 3.29, "gap_type": "indirect", "valence_top_at": "zone-boundary point k = (0.5, 0, −0.5)", "conduction_bottom_at": "zone-boundary point k = (0, 0.5, 0)", "least_direct_gap_eV": 3.4, "least_direct_gap_at": "zone-boundary point k = (0, 0.5, 0)", "band_gap_with_spin_orbit_eV": 3.29}, "ground_state": {"method": "r²SCAN+rVV10", "program": "dft", "energy_above_hull_meV_per_atom": 275, "band_gap_eV": 2.6, "magnetic_order": "none"}, "notes_on_the_results": {"notes": ["Spin–orbit coupling doesn't change the gap in r²SCAN on this structure, and so is taken not to change HSE06's.", "The remaining notes are on the crystal's structure and ground state.", "Its volume ends 7% smaller than in the measured structure from which it began. The calculation leaves out thermal and zero-point expansion."]}, "run_times": {"this_property": ["HSE06 single point with band energies (36 atoms, 30 k-points, bands at 7 k-points): 71 s on 16 vCPUs (Intel Xeon).", "r²SCAN single point, 2 runs (36 atoms): 19 s (112 k-points) and 20 s (30 k-points) on 16 vCPUs.", "r²SCAN single point with band energies, 2 runs (36 atoms, 30 k-points): 11 s (bands at 45 k-points) and 22 s (bands at 140 k-points) on 16 vCPUs (Intel Xeon).", "r²SCAN+SOC single point with band energies (36 atoms, 30 k-points, with a search for the band edges over many further k-points): 99 s on 16 vCPUs (Intel Xeon).", "Together these used 65 vCPU-minutes.", "Of these, the runs added for a study of the band edges with spin–orbit coupling (methods run: r²SCAN, r²SCAN+SOC) used 46 vCPU-minutes.", "A calculation may also rest on runs that weren't added for it."]}}